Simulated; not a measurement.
{"property": "XPS core-level shifts at a defect", "host": "α-Al₂O₃", "formula": "Al2O3", "space_group": "R-3c", "defect": "La on a site of Al next to an interstitial Cu", "symbol": "La_Al–Cu_i(+1)", "charge": 1, "series": ["Core-level shifts of Cu in α-Al₂O₃", "Core-level shifts of the host's atoms around a guest on a site of Al next to an interstitial Cu in α-Al₂O₃"], "method": "Every value is calculated by DFT, and not measured, in the plane-wave PAW program VASP 6.6.1. The cell has 190 sites, on a lattice from r²SCAN in our DFT code, with one mean-value k-point, a cutoff of 410 eV, a finer grid for the density than usual and the PAW files Al_GW, Cu, La and O. The start is the lowest state of this charge in an earlier search of many sites, shapes and spins, in r²SCAN and HSE06. Its relaxation is in the meta-GGA r²SCAN, as a closed shell. That state's bonds, charges and core levels are used to choose at most three atoms, within 5.5 Å of the defect. On that structure, r²SCAN, the screened hybrid HSE06 and the GGA PBEsol give each one's binding energy as the difference of two total energies (ΔSCF), without and with a whole core hole. Its electron leaves the cell, the valence electrons relax, and the atoms and the other core electrons are held. The hole has no spin, and there is no spin–orbit coupling. Such an energy holds a constant of the PAW file, so only its shift is given, from a reference in the same supercell. Our own code aligns each cell with the perfect one by its far atoms' core levels, and takes out the potential of a charged defect's images, as Kumagai and Oba's point charges (Phys. Rev. B 89, 195205) in the crystal's calculated static permittivity. Bader charges are from critic2, with the smooth valence density summed in the whole density's basins, so they can differ from all-electron ones. The warm-ups start from neutral atoms' density, which in a charged cell draws a harmless warning from VASP's mixer (BRMIX).", "definitions": "A positive shift is to a higher binding energy. It's that between two peaks of one sample, with one Fermi level, in the limit of few defects. A defect that moves the Fermi level also moves all the peaks together, which isn't counted. A charged defect's own potential is counted, with no screening by free carriers or by a nearby defect of the other sign. The initial-state part is from the Kohn–Sham core level in the ground state, and the screening part is the rest, which is negative where the electrons screen the hole better than at the reference. The final state is the one that an SCF with a closed shell reached, and there are no satellites, widths or intensities. Few atoms lie beside a dilute defect, so a shift doesn't show that its peak could be seen. A small v is a vacancy.", "lab_check": "This method missed its lab check, whose mark was a mean miss of 25%. On 36 shifts of a host's atom with one or two known bonds changed, r²SCAN's mean miss was 0.63 eV, or 56% of the measured shifts' mean size (59% in HSE06 and 52% in PBEsol). Of the 34 that were measured at 0.3 eV or more, it gave 33 the right sign and 1 almost no shift, but it gave the smaller shift of Si–H in silicon the wrong sign. All are lines of O, C, Si, Ge or As, so no metal's line was checked, and none was measured at a lone defect in a bulk crystal. They are of the same bond at a surface, at an interface or in a film, where its strain, screening and charge differ. Our shift was too large in 13 of the 14 where our defect was charged (mostly O–H), and too small in 15 of the 22 where it was neutral. On 6 shifts between two forms of a guest, mostly in heavily doped or implanted samples, r²SCAN's mean miss was 2.55 eV (89%), with every sign right. Most of that miss is from two shifts in SiO₂ between forms of opposite charge, which it made about 2.5 times too large.", "known_error": "In our tests in r²SCAN, a cell about twice as large moved 35 shifts at 16 charged defects by a mean 0.02 eV (1.5% of their mean size) and at most 0.08, and 12 shifts at 6 neutral ones by a mean 0.04 eV (6%) and at most 0.15, at a deep defect in silicon. A cutoff of 600 eV with harder PAW files for the light elements moved 20 shifts by a mean 0.01 eV (0.7%). Like atoms' core levels in the perfect cells differ by up to 0.04 eV, and mostly by under 0.01, so a shift of under 0.1 eV means little. Searching 61 defects again, with three times the random moves, found a lower state at 7 of their 183 stable charges (4%).", "notes": ["La's own line isn't given, as charge that falls into its 4f shell splits that line.", "In our tests on a few gas molecules, the frozen core of this PAW file for Al put two Al 2p shifts a mean 0.15 eV (12%) off all-electron ΔSCF's in PySCF."], "lines": [{"line": "Cu 2p", "atom": "Cu1", "which": "the defect's own Cu", "neighbours_in_r²SCAN": "6 O at 2.02 to 2.12 Å and 2 Al at 2.17 to 2.26 Å", "Bader_charge_in_r²SCAN_e": 0.55, "against": "the line of Cu_Al(-2) in the same crystal", "shift_eV": {"r²SCAN": 2.71, "HSE06": 2.76, "PBEsol": 2.64}, "agreement_between_methods": "The three methods agree on the sign. They span 0.12 eV, or 4% of their mean size.", "parts_in_r²SCAN_eV": {"initial_state": 2.64, "screening": 0.07}, "alignment_and_images_included_in_r²SCAN_eV": 1.23, "reference_sites_in_r²SCAN": [{"neighbours": "3 O at 1.93 Å", "Bader_charge_e": 0.68}]}, {"line": "O 1s", "atom": "O14", "which": "the O whose bonds the defect changes most, or one of several such, which is on or near a site of its own, 2.5 Å from the nearest part of the defect", "neighbours_in_r²SCAN": "3 Al at 1.81 to 1.86 Å and 1 La at 2.54 Å", "Bader_charge_in_r²SCAN_e": -1.64, "against": "the line of O in the perfect crystal", "shift_eV": {"r²SCAN": 0.12, "HSE06": 0.15, "PBEsol": 0.11}, "agreement_between_methods": "The three methods agree on the sign. They span 0.04 eV, or 32% of their mean size.", "parts_in_r²SCAN_eV": {"initial_state": 0.2, "screening": -0.08}, "alignment_and_images_included_in_r²SCAN_eV": 0.55, "reference_sites_in_r²SCAN": [{"neighbours": "4 Al at 1.86 to 1.97 Å", "Bader_charge_e": -1.68}]}, {"line": "Al 2p", "atom": "Al12", "which": "the Al whose bonds the defect changes most, or one of several such, which is on or near a site of its own, 2.2 Å from the nearest part of the defect", "neighbours_in_r²SCAN": "6 O at 1.81 to 2.11 Å and 1 Cu at 2.17 Å", "Bader_charge_in_r²SCAN_e": 2.49, "against": "the line of Al in the perfect crystal", "shift_eV": {"r²SCAN": 0.17, "HSE06": 0.27, "PBEsol": 0.18}, "agreement_between_methods": "The three methods agree on the sign. They span 0.10 eV, or 48% of their mean size.", "parts_in_r²SCAN_eV": {"initial_state": 0.42, "screening": -0.25}, "alignment_and_images_included_in_r²SCAN_eV": 0.55, "reference_sites_in_r²SCAN": [{"neighbours": "6 O at 1.86 to 1.97 Å", "Bader_charge_e": 2.52}]}], "structure_in_r²SCAN": {"shape": "One Cu lies between the sites, with 6 O at 2.02 to 2.12 Å and 2 Al at 2.17 to 2.26 Å. One La lies 0.67 Å from a 6-fold site of Al, with 9 O at 2.14 to 2.73 Å. Those two atoms are 5.11 Å apart.", "largest_force_eV_per_Å": 0.03, "nearest_and_most_shifted_atoms": {"columns": "atom, x, y and z (Å from the defect's middle), Bader charge (e), and initial-state shift (eV; Al 2p, Cu 2p and O 1s) from its own site in the perfect crystal, or for one of the defect's own atoms from its reference", "rows": ["Cu1 0.000 0.000 2.554 +0.55 +2.64", "La2 0.000 0.000 -2.553 +2.04 –", "O3 -0.958 -1.470 1.559 -1.62 +0.65", "O4 -0.793 1.565 1.559 -1.62 +0.65", "O5 1.752 -0.094 1.559 -1.62 +0.65", "O6 0.770 -1.492 3.847 -1.65 +0.72", "O7 0.908 1.413 3.848 -1.65 +0.72", "O8 -1.678 0.080 3.848 -1.65 +0.72", "O9 2.125 0.098 -2.737 -1.58 -0.07", "O10 -0.978 -1.889 -2.736 -1.58 -0.07", "O11 -1.148 1.792 -2.737 -1.58 -0.07", "Al12 0.001 0.000 0.384 +2.49 +0.42", "Al13 0.000 0.000 4.818 +2.51 +0.63", "O14 0.800 1.335 -0.543 -1.64 +0.20", "O15 -1.556 0.026 -0.543 -1.64 +0.20", "O16 0.757 -1.360 -0.543 -1.64 +0.20", "O17 0.727 1.440 -4.758 -1.67 +0.66", "O18 0.884 -1.349 -4.758 -1.67 +0.67", "O19 -1.610 -0.090 -4.758 -1.67 +0.66"]}, "references": {"Cu_Al(-2)": "One Cu lies 0.54 Å from a 6-fold site of Al, with 3 O at 1.93 Å."}, "primitive_cell_Å": ["-4.7596 0.0000 0.0000", "2.3798 -4.1219 0.0000", "-2.3798 1.3740 4.3321"], "supercell_matrix": [[-2, -3, -1], [0, 2, -1], [3, 0, -1]], "nearest_image_Å": 12.7}, "run_times": ["r²SCAN relaxation in VASP, with core levels and a triplet's single point, 2 runs (190 to 191 atoms): 979 to 1,564 s each on 16 vCPUs (AMD EPYC).", "r²SCAN relaxation of the perfect cell in VASP, with core levels (190 atoms): 185 s on 16 vCPUs (Intel Xeon).", "r²SCAN single point in VASP, and its Bader charges in critic2, 3 runs (190 to 191 atoms): 337 to 584 s each on 16 vCPUs (AMD EPYC).", "r²SCAN single points without a core hole and with each, in VASP, from a semilocal warm-up, 4 runs (190 to 191 atoms): 408 to 1,384 s each on 16 vCPUs (AMD EPYC).", "HSE06 single point without a core hole, in VASP, from a semilocal warm-up, 3 runs (190 to 191 atoms): 898 to 1,364 s each on 16 vCPUs (AMD EPYC, Intel Xeon).", "HSE06 single point with a core hole, in VASP, from a semilocal warm-up, 6 runs (190 to 191 atoms): 964 to 1,619 s each on 16 vCPUs (AMD EPYC, Intel Xeon).", "PBEsol single points without a core hole and with each, in VASP, from a semilocal warm-up, 4 runs (190 to 191 atoms): 172 to 718 s each on 16 vCPUs (AMD EPYC).", "PBEsol single point without a core hole, in VASP, from a semilocal warm-up (190 atoms): 137 s on 16 vCPUs (AMD EPYC)."]}